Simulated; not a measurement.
{"formula": "Li8AmO6", "space_group": "R-3", "property": "effective masses", "method": {"name": "r²SCAN without spin–orbit coupling or phonons, as the bare bands' conductivity masses, averaged over each edge's carriers at 300 K", "program": "The DFT code and BoltzTraP2 26.3.1"}, "notes": ["A carrier's mass is the harmonic mean over directions.", "The distance to the next band is the least at one k-point, among the states within 0.1 eV of the edge.", "A density-of-states mass is that of one band with both spins which would hold as many carriers.", "The moments are held in their order, which a real crystal may have lost at 300 K. Another order, even of nearly the same energy, can halve or double a heavy mass.", "In reality an actinide's 5f bands are much changed by spin–orbit coupling and by correlation, which are left out, so the figures for any edge that is made of them are only a rough guide.", "Coordinates of k are in the reciprocal axes of the conventional cell.", "The remaining notes are on the crystal's structure and ground state.", "Nearly all the compounds of Am from which the hull is built are copies of like elements' compounds, so a missing competing phase is likelier than usual.", "A partly filled 5f shell has several states in r²SCAN, and a calculation can end in one that is up to 0.1 eV per atom above the lowest, with another gap and another ranking of the magnetic orders. In our tests against measurement, r²SCAN bound trivalent americium too weakly, by about 0.8 eV for each Am atom, and tetravalent by 0.4. So it can make americium divalent where it really isn't.", "r²SCAN puts the filled 5f levels of americium too high and the empty ones too low, so the real gap may be much wider than r²SCAN's, as it was by 1.5 to 2 eV in our tests of three dioxides.", "With spin–orbit coupling a gap in r²SCAN is usually too narrow, so it needn't be nearer the real one than the gap without.", "r²SCAN can choose the wrong magnetic order, or give one to a crystal that really has none."], "caution": "Some of these results are doubtful; see the notes after them.", "structure": {"cell": {"a": 5.529, "c": 16.209}, "sites": [["Li", "6c", 0, 0, 0.3584], ["Li", "18f", 0.0195, 0.3097, 0.2095], ["Am", "3a", 0, 0, 0], ["O", "18f", 0.0096, 0.3611, 0.7531]], "relaxed_in": "r²SCAN", "starting_structure": "a guess, made by putting other elements into another crystal's structure, with its cell estimated from like compounds, by learned potentials and a fit to DFT's volumes"}, "values": {"electron_mass_mₑ": 35, "electron_masses_by_direction_mₑ": {"in the ab plane": 34, "along c": 37}, "electron_density_of_states_mass_mₑ": 22, "effective_density_of_conduction_states_at_300_K_per_cm3": 2.6e+21, "conduction_bottom_at": "zone-boundary point k = (0.5, 0, 0.5)", "distance_to_the_next_conduction_band_of_its_spin_eV": 0.0, "distance_to_the_conduction_bottom_of_the_other_spin_eV": 1.81, "hole_mass_mₑ": 3.2, "hole_masses_by_direction_mₑ": {"in the ab plane": 13, "along c": 1.3}, "hole_density_of_states_mass_mₑ": 3.5, "effective_density_of_valence_states_at_300_K_per_cm3": 1.7e+20, "valence_top_at": "Γ", "distance_to_the_next_valence_band_of_its_spin_eV": 0.5, "distance_to_the_valence_top_of_the_other_spin_eV": 1.93}, "ground_state": {"method": "r²SCAN", "program": "dft", "energy_above_hull_meV_per_atom": 10, "magnetic_order": "ferromagnetic", "kind_of_order_is_decided_in_this_method": false}, "notes_on_the_results": {"notes": ["The gap of these bands, 0.86 eV, is well under HSE06's, 2.59, so their edges may be other states than the real ones, or have other shapes.", "The remaining notes are on the crystal's structure and ground state.", "The ground state's moments on americium are the spins alone, without the orbital moments that spin–orbit coupling brings. The real moments on americium, and their order, may be quite different, or they may vanish.", "The magnetic order is undecided, since the lowest states are too close to rank with confidence.", "The gap depends on the order: in r²SCAN and on the same k-points, another state, with opposed spins and no net moment, has a gap that is 0.07 eV wider."], "on_the_method": {"known_error": "We have no test on magnets or on bands as narrow as its electrons' and holes', whose masses depend strongly on the functional, and whose real carriers often hop as small polarons."}}, "run_times": {"this_property": ["r²SCAN single point with band energies, 6 runs (15 atoms, 400 k-points, spin-polarised): from 9 s (bands at 1 k-point) to 43 s (bands at 320 k-points) on 16 vCPUs, summing to 2.5 min.", "BoltzTraP2, band interpolation and Boltzmann transport (15 atoms, 3 bands, 356 irreducible k-points): 6 s on 4 vCPUs (Intel Xeon).", "Together these used 41 vCPU-minutes."]}}